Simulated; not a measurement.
{"formula": "AlF3", "space_group": "Im-3", "property": "relaxed structure and formation energy", "method": {"name": "r²SCAN", "program": "dft", "known_error": "On oxides and halides in our tests, it missed measured formation enthalpies by 0.07 eV per atom and volumes by 1% on average. Its competing phases and elements may have used any of our builds. Put on one zero, their energies agreed within 0.13 meV per atom in nine of ten, but about one magnetic run in fifty ended in another state."}, "notes": ["The hull is built from a list of measured and predicted phases of these elements, in the same method. Most of those were relaxed by a learned potential and then loosely by DFT, which in a few left the potential's cell as it was.", "The formation energy is relative to fcc Al and F₂ molecules.", "The gap of a halide in r²SCAN is typically 25 to 35% too narrow, by our tests."], "structure": {"cell": {"a": 7.064}, "sites": [["Al", "8c", 0.25, 0.25, 0.25], ["F", "24g", 0, 0.2125, 0.2829]], "relaxed_in": "r²SCAN", "before_relaxation": {"source": "a calculated one from the Open Quantum Materials Database", "space_group": "Im-3", "cell": {"a": 6.883}, "sites": [["Al", "8c", 0.25, 0.25, 0.25], ["F", "24g", 0, 0.1937, 0.297]]}}, "values": {"formation_energy_eV_per_atom": -3.867, "energy_above_hull_meV_per_atom": 0, "cohesive_energy_eV_per_atom": 5.42, "band_gap_eV": 8.95, "gap_is_direct": true, "least_direct_gap_eV": 8.95, "density_g_per_cm3": 3.16, "volume_Å3_per_atom": 11.02, "magnetic_order": "none", "dimensions_of_bonding": 3, "is_polar": false, "nearest_neighbours_Å": {"Al–F": 1.8}, "neighbours": {"Al": "6 F at 1.80 Å [AlF₆ octahedron]", "F": "2 Al at 1.80 Å (157° apart)"}, "shortest_distances_of_other_pairs_Å": {"Al–Al": 3.53}, "lowest_mixture_of_other_formulas": [{"formula": "F2", "space_group": "C2/c", "share_of_atoms": 0.75, "formation_energy_eV_per_atom": -0.048, "structure_is_from": "the Materials Project"}, {"formula": "Al", "share_of_atoms": 0.25}], "energy_above_that_mixture_meV_per_atom": -3830}, "measured": ["Measured on AlF3 (R-3c): band gap 11.0 eV (approximate value).", "Measured on AlF3 (R-3c): cohesive energy 2067.5 kJ/mol (298 K, enthalpy of atomisation at 298.15 K).", "Measured on AlF3 (R-3c): cohesive energy 2067.5 kJ/mol, or 5.3571 eV per atom (298 K, standard enthalpy of atomisation).", "Measured on AlF3 (R-3c): cohesive energy 2067.5 kJ/mol, or 5.3571 eV per atom (298 K, enthalpy of atomisation at 298.15 K).", "Measured on AlF3 (trigonal, R-3c): density 3.1 g/cm³.", "Measured on AlF3 (R-3c): density 3.197 g/cm³ (293 K).", "Measured on AlF3 (R-3c): formation enthalpy -1498 kJ/mol, or -3.881 eV/atom (single crystal).", "Measured on AlF3 (trigonal, R-3c): formation enthalpy -1510 kJ/mol (298.15 K).", "Measured on AlF3 (R-3c): formation enthalpy -1504 kJ/mol (298 K).", "Measured on AlF3 (R-3c): volume 10.92 Å³/atom (diffraction).", "Measured on AlF3 (R-3c): volume 10.90 Å³/atom (diffraction)."], "notes_on_the_results": {"notes": ["DFT reaches this structure both by itself and after a learned potential has taken the relaxation's first steps. No distortion of lower symmetry was looked for, except any that an order of spins or orbitals brings, so the crystal may be unstable against one.", "Through its 6 F, Al shares corners with 6 Al (Al–F–Al 157°).", "Another structure of this formula, a measured one (COD 1000467) in space group R-3c, lies 3 meV per atom below the crystal, which counts as a tie, and its volume is about 2% smaller.", "No moments survive from a start with parallel spins.", "The band gap is direct, at Γ."]}, "run_times": {"relaxation_and_ground_state": ["The learned potential PET-MAD, first guess at the structure, which DFT may not use (16 atoms): 16 s on 4 vCPUs (AMD EPYC).", "r²SCAN single point, 3 runs (16 atoms): from 9 s (4×4×4 k-mesh, spin-polarised) to 9 s (6×6×6 k-mesh) on 4 vCPUs (AMD EPYC), summing to 27 s.", "r²SCAN relaxation, 2 runs (16 atoms): 8 s (32 k-points, 4 steps) and 10 s (4×4×4 k-mesh, 6 steps) on 4 vCPUs (AMD EPYC).", "r²SCAN single point with band energies, 2 runs (16 atoms, 4×4×4 k-mesh): 6 s (bands at 2 k-points) and 9 s (bands at 38 k-points) on 4 vCPUs (AMD EPYC).", "Together these used 5.1 vCPU-minutes."]}}